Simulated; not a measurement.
{"conductor": "Ru (hcp)", "boundary": "(11-24)[1-100] symmetric tilt boundary", "disorientation_deg": 76, "guest": "Mg", "series": ["The resistance that guests add to the (11-24)[1-100] symmetric tilt boundary of Ru (hcp)", "The resistance that Mg adds to conductors' grain boundaries"], "method": "Landauer transmission at zero bias between two semi-infinite perfect crystals, from plane-wave PAW DFT in our DFT code, in r²SCAN, PBEsol and LAK (the meta-GGA of Lebeda, Aschebrock and Kümmel), all on one structure. The junction's potential comes from a slab of 118 atoms, with about 15 Å or more of each crystal, k-points that span 38 Å or more, a Gaussian smearing of 0.1 eV and no search for lower electronic states. Each crystal's potential comes from a bulk run of its own. The plane waves fade out smoothly around 450 eV in r²SCAN, 360 eV in PBEsol and 570 eV in LAK. The conductance per area, G, is averaged over the electrons' energies at 300 K, with the atoms at rest, and is summed over 615 inequivalent k-points in r²SCAN, which the program refined. With G₁ and G₂ the perfect crystals' ballistic conductances, the specific resistance is 1/G − (1/G₁ + 1/G₂)/2, a formula that takes the arriving electrons' directions to be randomised. 1 fΩ m² is 10⁻¹⁵ Ω m². Those sizes and methods are of the cell with 3.1 guests per nm². The clean boundary has the same cutoffs, in its own repeat.", "structure_found_by": "The clean boundary is flat, ordered and at 0 K. 1,062 trials on interatomic potentials, ranked by the learned potential PET-MAD, proposed its forms. r²SCAN relaxed the best in a periodic bicrystal, whose boundaries are about 13 Å apart, and this is the lowest that ended soundly, or the simplest that ties with it. It was then set between two perfect crystals at r²SCAN's lattice, which were held at the offset of that bicrystal's grains, and r²SCAN relaxed the 20 Å between them again, in a slab with about 7 Å or more of each. At 1.55 guests per nm², a learned potential proposed the guest's sites, r²SCAN relaxed 6 of them, and the lowest sound one was taken. Each denser cell starts from that site in a smaller repeat, with no new search, so it needn't be the lowest form at its coverage, and whether it would form wasn't calculated. Every cell was relaxed as a bicrystal with guests at one of its two boundaries, whose grains could part and slide, and then between perfect crystals as the clean one was. The guests are an ordered array, and not a random one. The dilute guest had no moment over 0.1 μB, so no cell has spin.", "tests": "On 15 ordered grain boundaries in 11 conductors, 25 Å of each crystal in the slab changed the resistance by at most 0.5%. Relaxing a region about 10 Å thicker around each of those boundaries changed its resistance by at most 2%. As a second code, SIESTA with TBtrans repeated 200 of our smaller ordered boundaries in PBEsol, on the same structures and by the same formula. Of those, 95 had a guest, and 183 were drawn at random. It gave no result on 2 more. Our DFT code's whole resistance differed from SIESTA's by a median 1.3%, and by at most 20%. In seven null tests, in which the guest was the host's own atom in a shaken supercell, the resistance came within 1.5% of the clean boundary's, and our margin for a real change is twice that. Without the refined run, what the guests add in the main method moved by a median 0.2% of the clean boundary's resistance, and by at most 3%, in 51 cells of 19 cases. A null test at copper's coherent twin was then 3.6% off, so without that run the margin is 7% at a boundary that reflects under a tenth.", "lab_check": "We found no usable measurement of what a known amount of an impurity adds to a boundary's resistance. On elemental metals' clean boundaries this method missed its lab check, as in earlier studies, since real polycrystals resisted up to several times as much.", "the_dilute_site": {"about": "In r²SCAN, PBEsol and RPBE, on r²SCAN's structures, scaled to each method's lattice, at a fixed length and at 0 K. A negative energy favours the boundary over the guest's lowest site in the bulk. In 20 tests, twice the area moved such an energy by about 0.04 eV on average (3 to 6% of the mean size), and by 0.2 eV at most. The lab check above isn't of these energies.", "sort": "in place of Ru", "distance_from_the_boundary's_plane_A": 0.0}, "by_coverage": [{"guests_per_nm2": 1.55, "guests'_spacing_along_their_rows_and_between_those_A": [8.3, 7.7], "doubts": ["Some of these results are doubtful; see the notes after them."], "results": {"r²SCAN": {"specific_resistance_fOhm_m2": 0.683, "conductance_per_fOhm_m2": 0.8001, "perfect_crystal's_ballistic_conductance_per_fOhm_m2": 1.76, "percent_of_channels_reflected": 54.6, "program's_estimate_of_the_k_sum's_error_in_the_conductance_percent": 0.9}, "PBEsol": {"specific_resistance_fOhm_m2": 0.683, "conductance_per_fOhm_m2": 0.7977, "perfect_crystal's_ballistic_conductance_per_fOhm_m2": 1.75, "percent_of_channels_reflected": 54.5, "program's_estimate_of_the_k_sum's_error_in_the_conductance_percent": 0.9}, "LAK": {"specific_resistance_fOhm_m2": 0.692, "conductance_per_fOhm_m2": 0.7954, "perfect_crystal's_ballistic_conductance_per_fOhm_m2": 1.77, "percent_of_channels_reflected": 55.0, "program's_estimate_of_the_k_sum's_error_in_the_conductance_percent": 0.9}}, "clean_boundary's_specific_resistance_fOhm_m2": {"r²SCAN": 0.743, "PBEsol": 0.741, "LAK": 0.749}, "added_resistance_fOhm_m2": {"r²SCAN": -0.06, "PBEsol": -0.058, "LAK": -0.057}, "added_as_percent_of_the_clean": {"r²SCAN": -8, "PBEsol": -8, "LAK": -8}, "agreement": "All 3 methods with a value have it lower the resistance, by 8%.", "in_r²SCAN": {"guest's_neighbours_within_1.25_times_its_shortest_bonds_A": {"Ru": [2.79, 2.79, 2.8, 2.81, 2.82, 2.82, 2.82, 2.82, 2.83, 2.83, 2.84, 2.84]}, "widening_over_the_clean_boundary_A": 0.05, "grains'_slide_from_the_start_A": 0.0, "largest_change_in_a_distance_under_3.5_A_from_the_start_A": 0.01, "guest's_Bader_charge_e": 1.59}, "notes_on_the_results": {"doubts": ["In r²SCAN and PBEsol and LAK this cell or the clean one lacks the second, refined self-consistent run, so their difference is less sure.", "In the transmission's longer slab r²SCAN leaves a force of 0.18 eV/Å on a relaxed atom."]}}, {"guests_per_nm2": 3.1, "guests'_spacing_along_their_rows_and_between_those_A": [4.7, 6.9], "doubts": ["Some of these results are doubtful; see the notes after them."], "results": {"r²SCAN": {"specific_resistance_fOhm_m2": 0.716, "conductance_per_fOhm_m2": 0.779, "perfect_crystal's_ballistic_conductance_per_fOhm_m2": 1.76, "percent_of_channels_reflected": 55.8, "program's_estimate_of_the_k_sum's_error_in_the_conductance_percent": 0.8}, "PBEsol": {"specific_resistance_fOhm_m2": 0.712, "conductance_per_fOhm_m2": 0.7794, "perfect_crystal's_ballistic_conductance_per_fOhm_m2": 1.75, "percent_of_channels_reflected": 55.5, "program's_estimate_of_the_k_sum's_error_in_the_conductance_percent": 0.9}, "LAK": {"specific_resistance_fOhm_m2": 0.73, "conductance_per_fOhm_m2": 0.7715, "perfect_crystal's_ballistic_conductance_per_fOhm_m2": 1.77, "percent_of_channels_reflected": 56.3, "program's_estimate_of_the_k_sum's_error_in_the_conductance_percent": 0.9}}, "clean_boundary's_specific_resistance_fOhm_m2": {"r²SCAN": 0.743, "PBEsol": 0.741, "LAK": 0.749}, "added_resistance_fOhm_m2": {"r²SCAN": -0.027, "PBEsol": -0.029, "LAK": -0.019}, "added_as_percent_of_the_clean": {"r²SCAN": -4, "PBEsol": -4, "LAK": -3}, "agreement": "The change is within our margin of 3% in some of the methods.", "in_r²SCAN": {"guest's_neighbours_within_1.25_times_its_shortest_bonds_A": {"Ru": [2.8, 2.8, 2.81, 2.81, 2.82, 2.82, 2.82, 2.82, 2.82, 2.82, 2.85, 2.85]}, "widening_over_the_clean_boundary_A": 0.1, "grains'_slide_from_the_start_A": 0.01, "largest_change_in_a_distance_under_3.5_A_from_the_start_A": 0.05, "guest's_Bader_charge_e": 1.59}, "notes_on_the_results": {"doubts": ["In r²SCAN and PBEsol and LAK this cell or the clean one lacks the second, refined self-consistent run, so their difference is less sure.", "In the transmission's longer slab r²SCAN leaves a force of 0.17 eV/Å on a relaxed atom."]}}], "the_boundary": {"about": "In r²SCAN, for the clean boundary in the periodic bicrystal. A bond joins atoms within 3.24 Å. An atom is disturbed if its neighbours lie, as a root mean square, over a tenth of the shortest bond from their places in either grain.", "lattice_constants_A": [2.704, 2.704, 4.262], "energy_J_m2": 1.985, "excess_volume_A3_per_A2": 0.33, "repeat's_area_A2": 32.3, "the_boundary's_plane_is": "a mirror", "disturbed_atoms_per_nm2": 31.0, "net_bonds_missing_per_nm2": 18.6, "shortest_distances_A": {"bicrystal": {"Ru–Ru": 2.32}, "bulk": {"Ru–Ru": 2.64}}}, "structure_at_3.1_guests_per_nm2": {"guest's_place_among_the_atoms_between_counted_from_0": 23, "repeat_in_the_plane_A": [[4.6836, 0.0, 0.0], [0.0, 6.8859, 0.0]], "lower_crystal": {"fills_the_heights_below_A": 3.094, "vectors_A": [[4.6836, 0.0, 0.0], [0.0, 6.8859, 0.0], [-2.3418, 1.0619, 0.8369]], "atoms_A": [["Ru", 0.39, 1.189, 6.023], ["Ru", 1.951, -0.13, 7.697]]}, "atoms_between_A": [["Ru", 4.291, 1.43, 3.526], ["Ru", 2.735, 4.874, 3.524], ["Ru", 1.952, 2.505, 4.346], ["Ru", 0.388, 5.946, 4.346], ["Ru", 4.291, 3.568, 5.183], ["Ru", 2.732, 0.125, 5.183], ["Ru", 1.952, 4.624, 6.017], ["Ru", 0.391, 1.182, 6.021], ["Ru", 2.733, 2.231, 6.871], ["Ru", 4.291, 5.676, 6.877], ["Ru", 1.952, 6.746, 7.682], ["Ru", 0.384, 3.305, 7.698], ["Ru", 4.295, 0.924, 8.535], ["Ru", 2.736, 4.36, 8.542], ["Ru", 0.414, 5.434, 9.349], ["Ru", 1.928, 1.989, 9.347], ["Ru", 2.721, 6.498, 10.222], ["Ru", 4.311, 3.039, 10.283], ["Ru", 0.373, 0.692, 11.039], ["Ru", 1.939, 4.102, 11.046], ["Ru", 2.733, 1.731, 11.766], ["Ru", 4.273, 5.134, 11.783], ["Ru", 0.405, 2.67, 12.934], ["Mg", 1.921, 6.186, 12.934], ["Ru", 4.274, 5.134, 14.086], ["Ru", 2.734, 1.731, 14.103], ["Ru", 1.94, 4.102, 14.823], ["Ru", 0.375, 0.693, 14.83], ["Ru", 4.313, 3.04, 15.586], ["Ru", 2.723, 6.499, 15.647], ["Ru", 1.93, 1.99, 16.521], ["Ru", 0.416, 5.435, 16.52], ["Ru", 2.738, 4.361, 17.327], ["Ru", 4.297, 0.925, 17.334], ["Ru", 0.386, 3.306, 18.17], ["Ru", 1.954, 6.747, 18.187], ["Ru", 4.293, 5.677, 18.992], ["Ru", 2.736, 2.232, 18.998], ["Ru", 0.393, 1.183, 19.848], ["Ru", 1.955, 4.624, 19.852], ["Ru", 2.735, 0.126, 20.686], ["Ru", 4.294, 3.569, 20.686], ["Ru", 0.391, 5.947, 21.522], ["Ru", 1.955, 2.506, 21.523], ["Ru", 2.738, 4.875, 22.344], ["Ru", 4.294, 1.431, 22.343]], "upper_crystal": {"fills_the_heights_above_A": 22.775, "vectors_A": [[-4.6836, 0.0, 0.0], [0.0, -6.8859, 0.0], [2.3418, -1.0619, 0.8369]], "atoms_A": [["Ru", 1.954, -0.129, 18.172], ["Ru", 0.393, 1.19, 19.846]]}}, "run_times": ["r²SCAN relaxation between two leads, in our DFT code (78 atoms): 11 s on one H200.", "r²SCAN relaxation of a bicrystal and its third vector, in our DFT code (120 atoms): 15 s on one H100.", "r²SCAN relaxation of a bicrystal and its third vector, in our DFT code (120 atoms): 37 s on 32 vCPUs (AMD EPYC).", "r²SCAN relaxation between two leads, in our DFT code, 2 runs (78 to 156 atoms): 433 to 492 s each on 32 vCPUs (Intel Xeon).", "r²SCAN transmission in our DFT code, 2 runs (118 to 236 atoms): 108 to 301 s each on one H100.", "PBEsol transmission in our DFT code, 2 runs (118 to 236 atoms): 112 to 282 s each on one H100.", "LAK transmission in our DFT code, 2 runs (118 to 236 atoms): 130 to 384 s each on one H100.", "r²SCAN transmission in our DFT code (118 atoms): 574 s on 32 vCPUs (AMD EPYC).", "PBEsol transmission in our DFT code (118 atoms): 804 s on 32 vCPUs (AMD EPYC 9755).", "LAK transmission in our DFT code (118 atoms): 1,221 s on 32 vCPUs (Intel Xeon).", "r²SCAN relaxation of a bicrystal and its third vector, in our DFT code, 2 runs (60 atoms): 25 to 117 s each on 16 vCPUs (AMD EPYC)."]}